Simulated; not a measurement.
{"formula": "LaBiO4", "space_group": "C2/c", "property": "point defect", "of": {"defect": "W on Bi's site"}, "method": {"name": "r²SCAN supercell at one k-point, searched from several starting structures in PBEsol, relaxed in VASP, given its energies by single points in our DFT code, corrected for its size, and set against HSE06's band edges", "program": "VASP 6.6.1 for the supercells' structures, with our DFT code for their energies, our DFT code for the band edges and the permittivity, and pydefect 0.10.1 for the correction", "known_error": "Twenty donors' levels were 0.15 eV from measured ones on average, but the seven deeper than 0.1 eV were 0.4 off and the worst 1.4; formation energies were 0.5 eV off for Schottky and Frenkel pairs, nearly all in halides, and a like calculation of neutral oxygen vacancies was 0.8 eV off. All those tests but the oxygen vacancies' had VASP's energies for the supercells, and not our DFT code's. The cells weren't relaxed again in our DFT code, which would usually change the energies only slightly."}, "notes": ["Charges from +1 to −1 were calculated, in a supercell of 60 atoms whose images lie 10.5 Å apart. There, at one mean-value k-point, away from Γ, VASP relaxed twelve defect structures with PBEsol, and then, with r²SCAN, the best at each charge that the defect held. A relaxation stops, often at its first step in the second functional, once it is predicted to gain under 4 meV more in the first or 8 meV in the second, and that gain is counted. One that runs out of steps may have up to 50 meV left. The size correction (after Kumagai and Oba) uses a static permittivity of 14 to 22 by axis.", "Where W has a partly filled d or f shell, its levels are less sure, since r²SCAN misplaces such a shell.", "Each charge's spin was chosen at a k-point that splits degenerate levels, and in PBEsol unless another came close there, so a higher one may be the true one. Only the nearest neighbours are listed, so longer bonds may be left out. In such a compound of Bi, HSE06's gap may be too wide as well as too narrow, and the levels' depths err with it. The edges' error also passes into the formation energies of charged states, and of those with a shallow or localised carrier.", "Spin–orbit coupling is left out, though it is strong in the 5d shell of W, so any level or spin that involves that shell is less sure.", "The remaining notes are on the crystal's structure and ground state.", "The gap in r²SCAN is typically 20 to 30% too narrow, by our tests."], "caution": "Some of these results are doubtful; see the notes after them.", "values": {"host_band_gap_eV": 2.45, "stable_charges": null, "transition_levels": [{"charges": "+1/0", "above_valence_band_eV": null, "below_conduction_band_eV": null}], "formation_energy_with_fermi_level_at_valence_band_top_eV": {"+1": -1.66, "0": null}, "formation_energy_with_fermi_level_in_mid_gap_eV": -0.43, "growth_for_these_energies": {"chemical_potentials_from_elements_at_0_K_eV": {"W": -10.19, "Bi": -3.3}, "in_equilibrium_with": ["solid BiO₂ from the Materials Project", "solid La₃BiO₇ from Alexandria", "solid La₂WO₆ from the Materials Project"]}}, "structure": {"cell": {"a": 7.433, "b": 11.575, "c": 5.333, "beta": 128.98}, "sites": [["La", "4e", 0, 0.139, 0.25], ["Bi", "4e", 0, 0.5952, 0.25], ["O", "8f", 0.159, 0.2882, 0.6624], ["O", "8f", 0.2306, 0.4706, 0.2215]], "relaxed_in": "r²SCAN", "starting_structure": "a calculated one from the Open Quantum Materials Database"}, "ground_state": {"method": "r²SCAN", "program": "our DFT code", "energy_above_hull_meV_per_atom": 18, "magnetic_order": "none"}, "notes_on_the_results": {"notes": ["Aligned by the mean electrostatic potential, HSE06's valence-band top lies 0.79 eV below r²SCAN's, and its conduction-band bottom 0.27 eV above r²SCAN's, whose gap is 1.40 eV with the supercell's settings. These values leave out spin–orbit coupling, which widens the ground state's gap by 0.03 eV. Unless it is said below, a deep level stays put while those edges move, so its depth changes by that edge's shift.", "The formation energies and levels are from single points in our DFT code with r²SCAN, at the same k-point, on the structures that VASP relaxed: the perfect cell's and the defect's at charges of +1, 0 and −1. The elements' energies are our DFT code's too, as the chemical potentials are. The structures, the spins, the orbitals that decide which states count and the trapped electron's binding are VASP's. So are r²SCAN's own gap and band edges above.", "The level (+1/0) isn't settled: at a charge of 0, the search for a trapped electron found only one that has at most a quarter of its orbital on any one atom, and whose depth this method can't give. Such a carrier can still be a small polaron that one atom shares with its neighbours. By r²SCAN or r²SCAN+rVV10, with the self-interaction taken out, most that we examined had over two thirds of their orbital on seven atoms.", "At a charge of +1, it has 6 O at 1.81 to 2.26 Å, where Bi had 6 O at 2.03 to 2.32 Å. At a charge of −1, it has 6 O at 1.83 to 2.32 Å, where Bi had 6 O at 2.03 to 2.32 Å.", "By these energies the crystal can't form from O₂ at 1000 K and 1 bar (−1.10 eV for O), so the growth that needs the least of that gas is taken, whether or not it is the best.", "These further numbers aren't settled. A state at a charge of 0 isn't counted, since a carrier might trap itself more deeply. If it is counted, then by r²SCAN's own states, at +1, 0 and −1, the metastable (+1/0) lies 0.02 eV below the conduction-band bottom. At a charge of 0 the search for a trapped electron found one that is bound by 0.34 eV, but only 22% of it lies on its leading atom. The distortion that traps the electron costs 0.82 eV, so that its light would peak at 1.29 eV.", "At a charge of −1, but for the move of the conduction-band bottom to HSE06's, electrons are bound hardly more deeply than in the perfect crystal, if at all, and may lie on the host. So that charge isn't counted. Whether a charge more negative than 0 is stable isn't known, since that turns on an energy that this method can't give.", "These numbers aren't settled, and are only for information. The charges that came out stable are +1 and −1. With the Fermi level at the valence-band top, the formation energy came out at 0.77 eV or less at a charge of 0 and 3.06 eV at −1. A bound isn't a run's energy, but that of the next charge with a weakly bound carrier added. Counted from the valence-band top, the runs put the level (+1/−1) at 2.36 eV.", "With the Fermi level less than 1.66 eV above the valence-band top its energy is below zero, so it would form until it had pushed the Fermi level back.", "The remaining notes are on the crystal's structure and ground state.", "The crystal lies 18 meV per atom above another structure of this formula, one from our own calculations in space group P2_1/c."]}, "run_times": {"this_property": ["Our DFT code, r²SCAN single point, 5 runs: from 10 s (12 atoms, 48 k-points) to 55 s (60 atoms, 1 k-point, spin-polarised) on 4 vCPUs, summing to 2.7 min.", "Our DFT code, HSE06 single point with band energies (12 atoms, 90 k-points, bands at 1 k-point): 98 s on 16 vCPUs (AMD EPYC).", "Our DFT code, r²SCAN single point with band energies (12 atoms, 128 k-points, bands at 4 k-points): 13 s on 4 vCPUs (AMD EPYC).", "Our DFT code, r²SCAN DFPT Γ-point phonons, permittivity and Born charges with their ground state (12 atoms, 90 k-points, further k-points of its own for the field's response): 91 s on 16 vCPUs (AMD EPYC).", "pydefect, finite-size charge corrections, 17 runs: 2 to 3 s each on 4 vCPUs, summing to 37 s.", "Its runs, timed or not, include those on the perfect crystal, and any on an element, but not those behind its hull of competing phases."]}}